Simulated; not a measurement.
{"formula": "SrNdCuS3", "space_group": "Pnma", "property": "orbital make-up of the electronic states", "method": {"name": "r²SCAN, with Löwdin's projections of the states", "program": "our DFT code", "known_error": "In our tests on 61 crystals, our DFT code and VASP agreed within 0.05 eV on a centre and 1 point on a share nine times in ten, but another choice of orbitals often changes a share by 10 to 60% of itself, and typically moves a centre by 0.1 eV, or by 0.3 for an early metal's d and 0.7 for a metal's p."}, "notes": ["Our DFT code projects the states on free atoms' orbitals, made orthogonal by Löwdin's method, and our own script averages over energy, so counts and shares are approximate.", "A shell's centre is the mean energy of the middle 80% of its filled states, over all its element's atoms, and its marks are the means around their 10% and 90% points. Its count includes its share of the bonds, so a formally empty shell has one too.", "Energies are from the valence-band top, and states are counted down to −12 eV, or −17 for Nd 5d and S 3p. A shell may have gaps between its marks, so its centre is a mean and needn't be a level. Weight in a distant band can pull a mark far out, and the centre too.", "The shares of the highest filled and the lowest empty state are means over any states that are degenerate with them. Those within 0.3 eV can differ, since a flatter band nearby can outweigh that state.", "The rest of the states lies in shells that aren't named, such as most elements' outer s, or in no orbital, as between the atoms. Most metals' empty p shells aren't projected on, so their neighbours' counts and shares take in part of that weight.", "The empty d shell of Sr is projected on for the shares, and not for the counts.", "The d shells of Sr and Nd are wide enough to take in part of the neighbours' states, so their weight in the filled states can be too high.", "The remaining notes are on the crystal's structure and ground state.", "Nd is calculated as trivalent, with its 4f electrons held in the core, so their moment and levels are left out. Its PAW file is pslibrary's, regenerated with an added f projector that was set by agreement with VASP.", "r²SCAN puts Cu's and Ag's filled d levels too high, so such a compound's gap is typically 0.6 to 1.1 eV too narrow, and can close."], "caution": "The crystal's structure or ground state is in some doubt; see the notes after the results.", "values": {"filled_shells": {"Nd 5d": {"electrons_per_atom": 1.9, "centre_eV": null, "lower_mark_eV": null, "upper_mark_eV": -0.9}, "Cu 3d": {"electrons_per_atom": 9.7, "centre_eV": -1.72, "lower_mark_eV": -3.3, "upper_mark_eV": -0.5}, "S 3p": {"electrons_per_atom": 5.0, "centre_eV": -2.73, "lower_mark_eV": -4.2, "upper_mark_eV": -0.7}}, "shares_within_0.3_eV_of_the_valence_band_top_percent": {"S 3p": 49, "Cu 3d": 44, "Nd 5d": 3, "Sr 4d": 2, "the rest": 2}, "shares_within_0.3_eV_of_the_conduction_band_bottom_percent": {"Nd 5d": 58, "Sr 4d": 24, "S 3p": 8, "Cu 3d": 5, "the rest": 5}, "shares_of_the_highest_filled_state_percent": {"S 3p": 55, "Cu 3d": 43, "Sr 4d": 1, "the rest": 1}, "shares_of_the_lowest_empty_state_percent": {"Nd 5d": 56, "Sr 4d": 26, "S 3p": 7, "Cu 3d": 7, "the rest": 5}}, "structure": {"cell": {"a": 10.662, "b": 4.006, "c": 12.937}, "sites": [["Sr", "4c", 0.2089, 0.25, 0.0036], ["Nd", "4c", 0.4819, 0.25, 0.769], ["Cu", "4c", 0.2695, 0.25, 0.2772], ["S", "4c", 0.1098, 0.25, 0.3996], ["S", "4c", 0.2399, 0.25, 0.6745], ["S", "4c", 0.4502, 0.25, 0.379]], "relaxed_in": "r²SCAN", "starting_structure": "a calculated one from the Materials Project"}, "ground_state": {"method": "r²SCAN", "program": "our DFT code", "energy_above_hull_meV_per_atom": 0, "magnetic_order_without_4f_moments": "none"}, "notes_on_the_results": {"notes": ["Part of Nd 5d lies far down, among the s bands, which pull its lower mark down to −11.3 eV, and can pull its centre too, which comes out at −3.64 eV, so neither is given as a value.", "The remaining notes are on the crystal's structure and ground state.", "Learned potentials relaxed some other structures of this formula and put them higher, and DFT didn't calculate them, so one may still be lower."]}, "run_times": {"this_property": ["Our DFT code, r²SCAN single point with density of states, 2 runs (24 atoms, 54 k-points, 420-point k-mesh for the density of states): 60 to 82 s each on 16 vCPUs (AMD EPYC).", "Of these, the runs added for the analysis of the shells (methods run: r²SCAN) used 22 vCPU-minutes.", "Of these, the runs added for the analysis of the band edges (methods run: r²SCAN) used 16 vCPU-minutes.", "A calculation may also rest on runs that weren't added for it."]}}